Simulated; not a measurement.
{"material": "amorphous Si₁₇Te₅₆Se₂₇", "family": "infrared chalcogenide glasses", "design": {"base": "Te", "second": "Se", "second_percent": 27, "third": "Si", "third_percent": 17, "fourth": null, "fourth_percent": 0}, "nominal_atomic_percent": {"Se": 27.0, "Si": 17.0, "Te": 56.0}, "method": "One cell of this glass, which learned potentials quenched from the melt and DFT then relaxed. One cell's values scatter about the glass's. The melts were cooled under a load, which was chosen to bring six trial glasses near their measured densities. So fast a quench leaves more disorder than a real glass has, and the composition may really crystallise or unmix. VASP then calculated the cells in r²SCAN+rVV10 at one k-point, without spin. A cell counts as relaxed if no force is over 0.15 eV/Å. A learned potential proposes how the ions follow a strain or a field, and directions in which it slides are pinned. That can leave one cell's modulus a fifth too high. The moduli are Voigt's averages, an upper bound. Neighbours are counted within 0.4 Å of the sum of their covalent radii but not across four-membered rings, and their means are over the atoms. The mean bond length averages each kind of bond's median. The formation energy is from the elements' crystals and molecules, whose runs had their own cutoff and k-meshes, with no correction. The electrons' responses are plain r²SCAN's. The spectrum is of independent electrons on a finer mesh, with the empty bands raised by HSE06's shift. Tauc's line is fitted where α is 100,000 to 400,000 per cm. The index is at 1550 nm, from that spectrum alone. The index leaves out the defects' absorption, below the Tauc gap or under 0.25 eV in r²SCAN. A nearly gapless cell's index can be a fifth from the others'.", "check_against_measurements": {"summary": "Against measurements on chalcogenide films and glasses, this method's mean error, and its root-mean-square error in a change, were: density 3% low and 4% (32 cases, and 1 with no value); Young's modulus 14% low and 20% (32 cases); index 7% high and 11% (18 cases); dielectric constant κ 4% high and 24% (8 cases, and 2 with no value); Tauc gap 22% low and 29% (27 cases). Over amorphous materials of all sorts, they were 1% high and 2% for 50 bond lengths, and 1% high and 13% for 53 coordination numbers. Between like materials the Tauc gap did no better than predicting no change. There were too few cases to judge dielectric constant κ. No formation energy or thermal conductivity was compared.", "properties": {"density": {"bar": "met", "least_change_taken_as_resolved": "10%"}, "Young's modulus": {"bar": "missed, with an error in a change of 20%, against a bar of 13% and 44% for predicting no change", "least_change_taken_as_resolved": "22%"}, "refractive index": {"bar": "missed, with an error in a change of 11%, against a bar of 3.5% and 22% for predicting no change", "least_change_taken_as_resolved": "13%"}, "mean bond length": {"bar": "missed, with an error in a change of 2.7% among films, against a bar of 2% and 22% for predicting no change", "least_change_taken_as_resolved": "4%"}, "mean coordination number": {"bar": "missed, with an error in a change of 13% (15% among films), against a bar of 10% and 69% for predicting no change", "least_change_taken_as_resolved": "17%"}}, "failed": {"Tauc gap, between like materials": "an error in a change of 29%, against a bar of 9% and 24% for predicting no change"}}, "atoms_in_the_cell": {"Se": 27, "Si": 17, "Te": 56}, "density_g_per_cm3": 4.648, "youngs_modulus_gpa": 13.853, "mean_coordination": 2.4, "mean_bond_length_angstrom": 2.536, "formation_energy_ev_per_atom": -0.089, "refractive_index": 3.196, "tauc_gap_ev": 0.861, "bulk_modulus_gpa": 11.587, "shear_modulus_gpa": 5.325, "electronic_dielectric_constant": 10.594, "hse06_gap_between_levels_at_gamma_ev": 1.125, "failures": [], "structure_from_the_learned_potential": {"cubic_cell_side_angstrom": 15.08, "positions_angstrom": {"Se": [[8.322, 9.624, 11.067], [8.178, 13.274, 8.166], [9.442, 5.526, 1.539], [6.719, 6.368, 12.066], [6.371, 10.16, 7.242], [14.062, 0.515, 5.181], [12.612, 4.097, 0.696], [1.381, 4.093, 14.001], [7.244, 11.305, 1.266], [5.523, 12.021, 10.535], [3.202, 1.956, 1.278], [6.421, 7.739, 0.736], [3.88, 1.54, 12.925], [4.055, 11.632, 14.889], [3.528, 4.748, 10.747], [10.514, 13.075, 2.036], [11.899, 10.4, 3.851], [10.924, 13.666, 5.861], [2.972, 11.539, 8.216], [2.28, 14.164, 10.865], [2.962, 7.319, 12.995], [6.385, 4.684, 2.984], [4.852, 8.296, 9.867], [4.619, 10.044, 3.24], [4.988, 4.82, 14.561], [8.307, 11.761, 4.655], [8.333, 7.154, 8.614]], "Si": [[3.224, 12.16, 10.434], [3.941, 0.36, 14.901], [13.107, 14.031, 6.513], [5.24, 11.869, 8.284], [6.608, 9.372, 2.316], [3.434, 3.184, 14.444], [7.553, 6.543, 2.325], [10.518, 12.206, 4.164], [11.473, 3.056, 14.099], [7.035, 7.874, 10.362], [5.087, 11.794, 1.847], [7.96, 3.734, 1.599], [11.8, 11.205, 1.689], [9.724, 8.785, 9.454], [8.299, 11.392, 6.928], [4.538, 6.687, 11.449], [1.895, 5.44, 12.217]], "Te": [[14.486, 0.676, 14.582], [11.817, 7.891, 10.475], [5.842, 5.338, 7.254], [13.095, 3.687, 4.721], [0.367, 7.598, 5.681], [8.073, 1.652, 8.061], [0.76, 12.124, 4.315], [13.235, 2.067, 12.553], [12.075, 10.885, 12.112], [6.329, 14.826, 0.398], [0.983, 2.357, 9.754], [3.428, 13.141, 5.313], [1.005, 4.036, 5.08], [0.851, 8.971, 1.684], [13.853, 11.698, 10.067], [4.641, 2.134, 5.245], [12.73, 6.42, 4.276], [9.087, 1.769, 2.6], [7.058, 3.262, 14.358], [2.104, 0.179, 8.474], [10.566, 9.752, 0.029], [9.926, 1.155, 14.806], [2.679, 6.911, 2.074], [14.105, 13.879, 2.98], [13.662, 2.513, 8.417], [2.908, 8.477, 6.494], [8.151, 8.322, 3.974], [14.718, 8.144, 14.41], [10.699, 14.964, 12.144], [12.662, 15.008, 8.816], [13.64, 2.036, 1.87], [4.762, 13.986, 3.033], [14.439, 11.882, 6.801], [10.533, 5.016, 12.829], [8.873, 12.874, 12.698], [0.08, 5.925, 8.44], [12.569, 13.197, 13.617], [4.347, 3.083, 7.801], [0.449, 9.534, 10.196], [6.572, 14.274, 12.74], [14.662, 5.496, 11.249], [10.409, 3.793, 10.37], [14.096, 11.743, 0.787], [10.753, 6.426, 6.192], [4.315, 6.479, 5.242], [9.896, 4.045, 4.811], [12.239, 7.522, 0.262], [1.997, 1.324, 5.109], [0.994, 4.77, 2.354], [10.452, 2.266, 6.886], [5.817, 14.044, 7.188], [7.636, 3.557, 10.005], [10.509, 10.47, 7.755], [2.321, 13.488, 14.869], [2.2, 10.639, 12.091], [13.479, 8.132, 8.066]]}}, "structure_relaxed_by_dft": {"cubic_cell_side_angstrom": 15.162, "positions_angstrom": {"Se": [[8.416, 9.691, 11.007], [8.303, 13.251, 8.22], [9.427, 5.602, 1.582], [6.793, 6.39, 12.076], [6.419, 10.201, 7.213], [14.163, 0.365, 5.356], [12.602, 4.122, 0.924], [1.46, 4.121, 14.043], [7.099, 11.388, 1.308], [5.648, 12.073, 10.53], [3.204, 2.014, 1.277], [6.346, 7.794, 0.781], [3.888, 1.555, 12.993], [3.931, 11.73, 14.946], [3.478, 4.901, 10.716], [10.452, 13.102, 1.997], [11.942, 10.443, 3.743], [10.993, 13.672, 5.813], [3.058, 11.624, 8.239], [2.311, 14.135, 10.96], [3.171, 7.363, 13.149], [6.364, 4.678, 2.945], [4.955, 8.373, 9.902], [4.498, 10.104, 3.282], [5.123, 4.812, 14.559], [8.328, 11.837, 4.643], [8.458, 7.085, 8.695]], "Si": [[3.344, 12.182, 10.452], [3.875, 0.387, 14.976], [13.153, 13.942, 6.585], [5.327, 11.94, 8.27], [6.499, 9.444, 2.352], [3.521, 3.221, 14.515], [7.512, 6.581, 2.343], [10.537, 12.226, 4.115], [11.525, 3.091, 14.353], [7.144, 7.908, 10.38], [4.922, 11.852, 1.853], [8.001, 3.765, 1.607], [11.836, 11.306, 1.598], [9.837, 8.763, 9.449], [8.368, 11.395, 6.904], [4.614, 6.756, 11.473], [2.016, 5.56, 12.349]], "Te": [[14.335, 0.571, 14.824], [11.96, 7.982, 10.436], [5.943, 5.295, 7.301], [13.473, 3.958, 5.035], [0.474, 7.904, 5.525], [8.387, 1.511, 8.38], [0.55, 12.09, 4.084], [13.336, 2.178, 12.826], [12.167, 10.998, 11.794], [6.237, 14.909, 0.467], [0.858, 2.194, 10.073], [2.834, 13.242, 5.157], [1.135, 4.493, 5.154], [0.965, 9.131, 1.503], [14.153, 11.792, 9.93], [4.621, 2.045, 5.333], [12.77, 6.501, 4.13], [9.204, 1.817, 2.587], [7.18, 3.231, 14.421], [2.244, 0.26, 8.69], [10.713, 9.818, 15.044], [9.96, 1.146, 14.988], [2.76, 7.055, 1.943], [14.054, 14.086, 3.008], [13.59, 2.239, 8.732], [2.932, 8.386, 6.707], [8.083, 8.386, 3.989], [14.82, 8.3, 14.362], [10.66, 15.124, 12.209], [12.527, 14.822, 8.902], [13.882, 2.161, 2.004], [4.479, 14.033, 3.014], [14.463, 11.77, 6.893], [10.683, 5.099, 13.043], [8.904, 12.988, 12.876], [15.035, 5.514, 8.77], [12.569, 13.323, 13.358], [4.558, 2.993, 7.915], [0.618, 9.543, 10.046], [6.5, 14.174, 12.927], [14.791, 5.837, 11.491], [10.43, 3.819, 10.642], [14.123, 11.974, 0.794], [10.766, 6.591, 6.004], [4.386, 6.468, 5.35], [9.925, 4.08, 4.969], [12.392, 7.669, 0.316], [1.92, 1.637, 5.195], [1.168, 4.899, 2.321], [10.611, 2.329, 6.991], [6.065, 14.116, 7.264], [7.678, 3.531, 10.101], [10.551, 10.362, 7.634], [2.221, 13.613, 14.885], [2.221, 10.634, 12.056], [13.864, 7.911, 7.88]]}}, "run_times": ["melt and quench on a learned NEP in LAMMPS, and an anneal on PET-MAD-S 1.6, 6 runs (100 atoms): 950 to 992 s each on 4 vCPUs (AMD EPYC, Intel Xeon).", "r²SCAN+rVV10 relaxation in VASP, 6 runs (100 atoms): 399 to 1,802 s each on 16 vCPUs (AMD EPYC, Intel Xeon).", "r²SCAN response to a field in VASP (100 atoms): 7,411 s on 16 vCPUs (AMD EPYC).", "r²SCAN+rVV10 force constants in VASP (100 atoms): 712 s on 16 vCPUs (AMD EPYC).", "r²SCAN+rVV10 elastic constants in VASP, 6 runs (100 atoms): 822 to 1,998 s each on 16 vCPUs (AMD EPYC, Intel Xeon).", "HSE06 levels in VASP, 4 runs (100 atoms): 154 to 464 s each on 16 vCPUs (AMD EPYC, Intel Xeon).", "r²SCAN optical spectrum in VASP, 4 runs (100 atoms): 406 to 1,282 s each on 16 vCPUs (AMD EPYC).", "r²SCAN response to a field in VASP, with no result, 3 runs: 55 to 5,116 s each on 16 vCPUs (AMD EPYC)."]}